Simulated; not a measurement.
{"formula": "UO2", "space_group": "Fm-3m", "property": "the band gap in LAK, TASK, mTASK or HLE17, semilocal stand-ins for a hybrid", "method": {"name": "a meta-GGA made for gaps, starting from the crystal as relaxed in r²SCAN+U (U = 1 eV on uranium)", "program": "VASP 6.6.1", "settings": {"functional": "TASK"}, "run_in": "TASK", "in_general": "Each meta-GGA is self-consistent on the ground state's structure and magnetic order, without spin–orbit coupling. Against measured gaps, our mean signed errors for s–p semiconductors and for insulators over 4.5 eV were: TASK +0.1 and −0.5 eV, mTASK +0.4 and +0.5, LAK −0.2 and −2.4, HLE17 −0.3 and −1.7, and r²SCAN −0.6 and −2.5. All were low for oxides with empty d shells, and TASK averaged −0.7 in oxides and fluorides. VASP gives the levels, and our own scripts find the band edges. Any check in GPAW calls Libxc through a wrapper of our own for LAK and HLE17, and makes some of its PAW files afresh.", "caveats": ["In an insulator, potentials of this kind put the f levels of U too near the Fermi level. So a real gap that involves them usually comes out too small, and is often missing where the shell holds electrons."]}, "notes": ["In an insulator, potentials of this kind put the f levels of U too near the Fermi level. So a real gap that involves them usually comes out too small, and is often missing where the shell holds electrons."], "caution": "Some of these results are doubtful; see the notes after them.", "structure": {"cell": {"a": 5.486}, "sites": [["U", "4a", 0, 0, 0], ["O", "8c", 0.25, 0.25, 0.25]], "relaxed_in": "r²SCAN+U (U = 1 eV on uranium)", "starting_structure": "a measured one from the Crystallography Open Database"}, "values": {"band_gap_in_TASK_in_eV": 0.29, "excess_of_the_least_direct_gap_over_the_band_gap_in_TASK_in_eV": 0.05}, "notes_on_the_results": {"notes": ["Band gap in TASK, by VASP, on the structure and in the magnetic order that r²SCAN+U gave: 0.29 eV, indirect. The least direct gap is 0.34 eV. That is in the zone of the magnetic cell, which is twice as large as the crystal's primitive cell and folds its bands. It has no U, but was started by a run in r²SCAN with one, in the ground state's filling of the f orbitals, and ended with markedly different occupations.", "Band gap in r²SCAN+U itself, by our DFT code in the ground state: 1.21 eV, indirect.", "Moments within atomic spheres in TASK: U 1.76 μB (r²SCAN+U has 1.70)."], "on_the_method": {"caveats": ["The run that gave this gap has no U, but was started by a run in r²SCAN with one, in the ground state's filling of the f orbitals, and ended with markedly different occupations."]}}, "run_times": {"this_calculation": ["VASP, TASK ground state and band-edge search, including its r²SCAN+U start (6 atoms, 108 k-points, spin-polarised): 5.1 min on 16 vCPUs (AMD EPYC)."]}}